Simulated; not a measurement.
{"fragment": "N", "formula": "N", "face": "C54-TiSi₂(111)", "about": "Part of a network of reactions for the thermal atomic layer deposition of TiSi2 on itself. The slab was cut from the crystal at rev-vdW-DF2's lattice (a = 4.805, b = 8.267, c = 8.541 Å), and is 6.9 Å thick, with its lowest 42% of atoms held and Si outermost. In rev-vdW-DF2 it had the lowest surface energy of 26 endings of 9 low-index faces that aren't polar, each in its smallest cell, at chemical potentials midway between those of the film's equilibria with its two neighbouring solids. In rev-vdW-DF2's tests of this slab with Cl, CO and an adatom, a finer k-mesh than the energies' moved an energy of adsorption by up to 0.01 eV (1.1%), a wider cell (where the site was the same) by 0.006 eV (0.5%), and more held layers by 0.04 eV (3.5%), where the percentages are of those energies' mean size. The film is taken to be this form of the crystal, though it may grow in another, or be amorphous.", "method": "Plane-wave PAW DFT. rev-vdW-DF2 made the structures and vibrations, from starts that learned potentials proposed, and r²SCAN+rVV10, optB88-vdW and RPBE are single points on those structures. optB88-vdW is close kin to rev-vdW-DF2, so their agreement shows little, and RPBE has no dispersion, so it binds large fragments too weakly. A star marks what is adsorbed. Each fragment is alone in its cell on a clean face, where a film that grows is crowded and rough. Energies are electronic, with no zero-point energy unless they say so. The slab is Ti24Si48, with its lowest 30 atoms held, in a cell of 1.36 nm² by 20 Å, with a dipole correction. Its k-mesh is 2×2 shifted for structures and 3×3 for energies, which are extrapolated from a Gaussian smearing of 0.2 eV. Each energy had a search for lower electronic states. rev-vdW-DF2's also tested for a magnet, and the other methods have spin only where it found one. Free molecules and solids were relaxed in rev-vdW-DF2 too, in cells and meshes of their own, and each method has one cutoff for them and the slab. Atoms count as bonded within 1.22 times the sum of their covalent radii plus 0.1 Å, and hollows of different stacking aren't told apart. Wavenumbers are with the slab held still, so by the reduced mass the stretch of a bond to one of its atoms is too low, by up to about half where that atom is much the lighter.", "search": "The learned potential PET-MAD relaxed 32 starts, which were made by docking it at random sites. Another learned potential relaxed 48 more starts. DFT relaxed 3 of the proposed structures.", "known_errors": ["Against 9 binding energies of H, O and small molecules on Ru, Rh and Ir, derived from measurements, the mean absolute error was 0.33 eV (29% of the mean size) in rev-vdW-DF2, 0.49 (43%) in r²SCAN+rVV10, 0.33 (29%) in optB88-vdW and 0.29 (25%) in RPBE. In rev-vdW-DF2, all of them were too strong. RPBE's error is mostly that of NH₃ and two alkanes, which it binds too weakly or not at all. In rev-vdW-DF2, 7 differences between them of over 0.2 eV (0.61 on average) were 25% off, and 100% had the right sign. So rev-vdW-DF2 missed our pass mark (0.2 eV and 25%, with differences under 50% off and 85% right in sign). Trends between faces are barely tested. No measured case had a halogen, a precursor or a large ligand, or was on Mo or a compound.", "A random 75 early fragments were searched again, about three times as hard and from another seed. In rev-vdW-DF2 that found a state over 0.1 eV lower (3% of a mean formation energy) in 6 of them, by at most 0.8 eV. The larger ones among them had had about 50 to 65 starts on PET-MAD, where later ones have 112."], "formation_energy_eV": {"reaction": "NH3(g) → N* + 1.5 H2(g)", "rev-vdW-DF2": -0.39, "r²SCAN+rVV10": -0.26, "optB88-vdW": -0.49, "RPBE": 0.11, "range": "0.60 eV, 192% of their mean size (0.23 eV without RPBE)", "signs": "differ, but only by RPBE's"}, "in_rev-vdW-DF2": {"bonded": "N to 2 Si and 2 Ti", "bonds_to_the_slab_Å": {"N1–Si(s)": [1.75, 1.76], "N1–Ti(s)": [2.1, 2.2]}, "bader_charge_e": -2.08, "work_function_eV": {"clean": 4.68, "with_it": 4.67}, "d_band_centre_of_the_bonded_atoms_when_clean_eV": 1.08, "largest_move_of_a_slab_atom_Å": 0.48, "wavenumbers_cm-1": "320 402 774", "poses_and_their_eV_above_it_on_the_structures_mesh": [["N to 2 Si and 2 Ti", 0.0], ["N to 2 Si and 2 Ti", 0.34], ["N to 2 Si and 1 Ti", 0.52]], "structure_Å": "N1 0.00 0.00 -0.03; Ti(s) 1.20 0.61 -1.77; Ti(s) -1.84 -0.14 -1.03; Si(s) 0.21 -1.65 -0.59; Si(s) -0.33 1.71 0.23"}, "run_times": ["a search for a fragment's poses with the learned potential PET-MAD (73 atoms): 56 s on 16 vCPUs (AMD EPYC).", "relaxations with a learned potential, and not DFT (73 atoms): 6 s on one shared H100.", "rev-vdW-DF2 relaxation of a slab, 4 runs (72 to 73 atoms): 25 to 63 s each on 16 vCPUs (AMD EPYC).", "rev-vdW-DF2 single point on a slab, with a search for lower electronic states, 3 runs (72 to 73 atoms): 29 to 251 s each on 16 vCPUs (AMD EPYC).", "r²SCAN+rVV10 single point on a slab, with a search for lower electronic states, 2 runs (72 to 73 atoms): 90 to 108 s each on 16 vCPUs (AMD EPYC).", "optB88-vdW single point on a slab, with a search for lower electronic states, 2 runs (72 to 73 atoms): 30 to 46 s each on 16 vCPUs (AMD EPYC).", "RPBE single point on a slab, with a search for lower electronic states, 2 runs (72 to 73 atoms): 27 to 29 s each on 16 vCPUs (AMD EPYC).", "rev-vdW-DF2 force constants of an adsorbate by finite differences in the DFT code (73 atoms): 110 s on 16 vCPUs (AMD EPYC)."]}